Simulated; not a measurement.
{"material": "amorphous Zn₄₁In₂₉Si₂₃Sn₇ oxide", "family": "amorphous oxide semiconductors", "design": {"base": "Zn", "second": "Si", "second_percent": 23, "third": "In", "third_percent": 29, "fourth": "Sn", "fourth_percent": 7}, "nominal_atomic_percent": {"In": 11.86, "O": 59.1, "Si": 9.41, "Sn": 2.86, "Zn": 16.77}, "method": "One cell of this glass, which learned potentials quenched from the melt and DFT then relaxed. One cell's values scatter about the glass's. Springs kept the hot anions from pairing. So fast a quench leaves more disorder than a real glass has, and the composition may really crystallise or unmix. VASP then calculated the cells in r²SCAN+rVV10 at one k-point, without spin. A cell counts as relaxed if no force is over 0.15 eV/Å. A learned potential proposes how the ions follow a strain or a field, and directions in which it slides are pinned. That can leave one cell's modulus a fifth too high. The moduli are Voigt's averages, an upper bound. Neighbours are counted within 1.32 times the cation's usual distance to its three nearest anions, and their means are over the cations. The mean bond length averages each kind of bond's median. The formation energy is from the elements' crystals and molecules, whose runs had their own cutoff and k-meshes, with no correction. The electrons' responses are plain r²SCAN's. ε∞ is from our DFT code, by perturbation theory on a 3×3×3 mesh, with the cells as VASP had relaxed them. The ions' part of κ is VASP's, with Born charges from a finite field at one k-point. The spectrum is VASP's, of independent electrons on a 3×3×3 mesh, with the empty bands raised by HSE06's shift. Tauc's line is fitted where α is 30,000 to 200,000 per cm, and no gap is given where it ends well below the cells' lowest transitions. The index is at 633 nm, from our DFT code's ε∞, with that spectrum's dispersion.", "check_against_measurements": {"summary": "Against measurements on dense films and bulk glasses of oxides and oxynitrides, this method's mean error, and its root-mean-square error in a change, were: density 1% low and 5% (45 cases); Young's modulus 18% low and 21% (29 cases); index 1% high and 3% (34 cases); dielectric constant κ 3% low and 37% (76 cases); Tauc gap 13% low and 23% (31 cases, and 1 with no value). Over amorphous materials of all sorts, they were 1% high and 2% for 50 bond lengths, and 1% high and 13% for 53 coordination numbers. No formation energy or thermal conductivity was compared. Those cases had ε∞ from VASP's finite field at one k-point, so the index and κ with our DFT code's ε∞ haven't been compared with measurements.", "properties": {"density": {"bar": "met", "least_change_taken_as_resolved": "12%"}, "Young's modulus": {"bar": "missed, with an error in a change of 21% (23% among films), against a bar of 11% and 64% for predicting no change", "least_change_taken_as_resolved": "26%"}, "refractive index": {"bar": "missed, with an error in a change of 4.1% among films, against a bar of 3.5% and 19% for predicting no change", "least_change_taken_as_resolved": "7%"}, "dielectric constant κ": {"bar": "missed, with an error in a change of 37% (45% among films), against a bar of 15% and 90% for predicting no change", "least_change_taken_as_resolved": "57%"}, "mean bond length": {"bar": "missed, with an error in a change of 2.7% among films, against a bar of 2% and 22% for predicting no change", "least_change_taken_as_resolved": "4%"}, "mean coordination number": {"bar": "missed, with an error in a change of 13% (15% among films), against a bar of 10% and 69% for predicting no change", "least_change_taken_as_resolved": "17%"}}}, "atoms_in_the_cell": {"In": 12, "O": 59, "Si": 9, "Sn": 3, "Zn": 17}, "density_g_per_cm3": 5.47, "youngs_modulus_gpa": 115.074, "mean_coordination": 4.878, "mean_bond_length_angstrom": 1.992, "formation_energy_ev_per_atom": -2.03, "static_dielectric_constant": 12.356, "refractive_index": 1.943, "bulk_modulus_gpa": 111.024, "shear_modulus_gpa": 43.35, "electronic_dielectric_constant": 3.656, "hse06_gap_between_levels_at_gamma_ev": 3.087, "failures": [], "structure_from_the_learned_potential": {"cubic_cell_side_angstrom": 10.767, "positions_angstrom": {"In": [[10.391, 8.918, 6.12], [6.803, 3.406, 5.519], [10.11, 3.323, 5.048], [0.114, 5.973, 3.578], [1.015, 2.375, 2.388], [1.581, 7.776, 1.262], [5.296, 9.861, 9.293], [3.407, 10.443, 1.956], [2.896, 7.079, 9.188], [10.433, 4.888, 0.587], [10.473, 3.114, 8.655], [7.193, 5.628, 2.901]], "O": [[6.825, 3.383, 2.761], [4.563, 0.857, 3.28], [3.879, 5.242, 9.371], [8.744, 7.669, 9.776], [4.097, 8.303, 8.133], [9.636, 10.725, 10.223], [3.17, 1.52, 5.826], [2.437, 1.411, 1.162], [10.427, 3.929, 3.083], [0.845, 7.385, 5.028], [7.317, 8.309, 5.068], [7.306, 10.292, 3.492], [1.183, 4.885, 5.428], [10.753, 9.084, 8.58], [1.074, 6.787, 10.165], [6.635, 3.585, 10.07], [2.243, 6.108, 2.621], [8.91, 10.243, 6.815], [10.091, 2.64, 0.002], [4.251, 10.686, 0.105], [8.41, 5.215, 1.165], [10.471, 0.752, 1.787], [8.033, 1.472, 1.16], [5.729, 6.227, 1.402], [9.397, 7.274, 7.014], [3.686, 0.178, 8.28], [4.127, 4.163, 1.522], [6.291, 5.454, 4.891], [3.806, 2.676, 9.096], [1.526, 4.108, 1.073], [7.77, 7.906, 2.456], [1.382, 6.697, 7.544], [0.595, 1.359, 4.202], [4.063, 9.889, 5.033], [8.499, 2.282, 8.438], [3.539, 7.504, 0.427], [1.492, 9.81, 6.058], [2.619, 3.547, 3.398], [1.077, 0.803, 9.172], [9.852, 5.041, 9.318], [3.621, 4.43, 6.943], [8.328, 2.021, 4.907], [10.502, 6.849, 1.692], [9.694, 9.175, 4.051], [6.272, 1.059, 9.06], [1.87, 9.284, 2.85], [3.238, 6.843, 5.614], [5.803, 0.628, 5.952], [6.154, 3.094, 7.493], [5.978, 8.208, 10.536], [10.715, 2.194, 6.751], [4.971, 2.718, 4.792], [1.586, 3.929, 8.63], [8.633, 4.377, 6.222], [8.877, 6.171, 4.175], [1.366, 9.568, 0.078], [4.814, 8.715, 2.26], [6.51, 6.345, 7.396], [6.885, 9.183, 8.157]], "Si": [[5.066, 7.67, 1.019], [4.494, 0.969, 4.967], [8.125, 8.879, 3.703], [6.92, 2.528, 8.835], [2.683, 4.615, 2.131], [1.725, 6.322, 5.987], [3.154, 4.057, 8.481], [0.41, 10.177, 9.73], [9.517, 1.214, 0.58]], "Sn": [[10.392, 6.888, 8.759], [7.94, 6.284, 5.962], [2.907, 1.116, 9.977]], "Zn": [[6.975, 9.868, 6.342], [8.676, 7.279, 0.893], [3.215, 9.566, 6.986], [3.047, 3.524, 5.309], [4.844, 6.029, 6.431], [7.64, 3.414, 0.939], [1.309, 0.99, 5.986], [5.563, 9.458, 3.854], [7.701, 1.438, 3.135], [5.176, 4.746, 0.005], [0.233, 10.408, 3.297], [4.84, 1.591, 7.562], [6.893, 7.344, 8.961], [2.536, 8.614, 4.592], [8.649, 9.613, 8.766], [8.882, 1.352, 6.713], [4.892, 2.9, 2.816]]}}, "structure_relaxed_by_dft": {"cubic_cell_side_angstrom": 10.706, "positions_angstrom": {"In": [[10.339, 8.863, 6.101], [6.777, 3.362, 5.461], [10.078, 3.289, 5.013], [0.094, 5.946, 3.55], [0.978, 2.373, 2.346], [1.569, 7.746, 1.261], [5.26, 9.805, 9.248], [3.389, 10.388, 1.947], [2.867, 7.056, 9.134], [10.376, 4.897, 0.569], [10.424, 3.078, 8.618], [7.149, 5.59, 2.883]], "O": [[6.806, 3.361, 2.759], [4.538, 0.863, 3.246], [3.881, 5.244, 9.315], [8.702, 7.649, 9.711], [4.086, 8.255, 8.08], [9.584, 10.633, 10.16], [3.167, 1.516, 5.825], [2.403, 1.412, 1.155], [10.336, 3.919, 3.039], [0.827, 7.327, 5.0], [7.246, 8.258, 5.042], [7.262, 10.236, 3.472], [1.174, 4.823, 5.405], [0.028, 9.02, 8.504], [1.052, 6.734, 10.126], [6.604, 3.572, 10.008], [2.237, 6.09, 2.61], [8.861, 10.174, 6.79], [10.031, 2.616, 0.028], [4.259, 10.661, 0.123], [8.359, 5.2, 1.144], [10.382, 0.719, 1.794], [7.948, 1.424, 1.127], [5.683, 6.176, 1.409], [9.343, 7.216, 6.964], [3.639, 0.18, 8.24], [4.107, 4.12, 1.494], [6.237, 5.421, 4.866], [3.814, 2.679, 9.072], [1.516, 4.106, 1.046], [7.696, 7.863, 2.435], [1.379, 6.653, 7.503], [0.606, 1.38, 4.181], [4.043, 9.846, 5.009], [8.462, 2.255, 8.402], [3.517, 7.486, 0.42], [1.491, 9.749, 6.001], [2.585, 3.529, 3.372], [1.048, 0.839, 9.109], [9.775, 5.002, 9.243], [3.59, 4.411, 6.903], [8.308, 1.991, 4.866], [10.426, 6.855, 1.694], [9.639, 9.113, 4.04], [6.236, 1.044, 9.001], [1.856, 9.235, 2.833], [3.227, 6.799, 5.565], [5.793, 0.641, 5.91], [6.122, 3.09, 7.434], [5.967, 8.167, 10.5], [10.669, 2.181, 6.723], [4.932, 2.712, 4.756], [1.582, 3.914, 8.627], [8.599, 4.341, 6.181], [8.811, 6.157, 4.152], [1.412, 9.531, 0.047], [4.768, 8.652, 2.279], [6.471, 6.279, 7.378], [6.826, 9.115, 8.109]], "Si": [[5.04, 7.626, 1.029], [4.474, 0.967, 4.93], [8.075, 8.825, 3.684], [6.88, 2.513, 8.777], [2.674, 4.596, 2.111], [1.718, 6.268, 5.949], [3.149, 4.048, 8.449], [0.425, 10.123, 9.646], [9.443, 1.182, 0.574]], "Sn": [[10.33, 6.844, 8.702], [7.885, 6.234, 5.94], [2.89, 1.12, 9.925]], "Zn": [[6.927, 9.82, 6.318], [8.61, 7.272, 0.877], [3.202, 9.509, 6.934], [3.02, 3.51, 5.27], [4.824, 5.977, 6.392], [7.618, 3.384, 0.927], [1.313, 0.984, 5.976], [5.542, 9.356, 3.866], [7.669, 1.412, 3.104], [5.167, 4.723, 10.699], [0.234, 10.353, 3.311], [4.784, 1.604, 7.501], [6.842, 7.286, 8.926], [2.532, 8.542, 4.551], [8.577, 9.563, 8.733], [8.831, 1.34, 6.679], [4.87, 2.868, 2.778]]}}, "run_times": ["r²SCAN response to a field in our DFT code, 4 runs (100 to 103 atoms): 27 to 36 s each on one H100."]}